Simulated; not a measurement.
{"formula": "MgCuAs", "space_group": "P4/nmm", "property": "point defect", "of": {"defect": "Ge on As's site"}, "method": {"name": "r²SCAN supercell at one k-point, searched from several starting structures in PBEsol, corrected for its size, and set against HSE06's band edges", "program": "VASP 6.6.1, with our DFT code for the band edges and the permittivity, and pydefect 0.10.1 for the correction", "known_error": "Twenty-four acceptors' levels were 0.26 eV from measured ones on average, and mostly too deep; formation energies were 0.5 eV off for Schottky and Frenkel pairs, nearly all in halides, and a like calculation of neutral oxygen vacancies was 0.8 eV off."}, "notes": ["Charges from +1 to −1 were calculated, in a supercell of 48 atoms whose images lie 10.1 Å apart. There, at one mean-value k-point, away from Γ, VASP relaxed eight defect structures with PBEsol, and then, with r²SCAN, the best at each charge that the defect held. A relaxation stops, often at its first step in the second functional, once it is predicted to gain under 4 meV more in the first or 8 meV in the second, and that gain is counted. One that runs out of steps may have up to 50 meV left. The size correction (after Kumagai and Oba) uses a static permittivity of 22 to 26 by axis, from our DFT code's perturbation theory with r²SCAN. That functional gives this crystal a direct gap of only 0.12 eV, so the permittivity is a rough one, from a coarse k-mesh that avoids the points of high symmetry.", "Aligned by the mean electrostatic potential, HSE06's valence-band top lies 0.32 eV below r²SCAN's, and its conduction-band bottom 0.18 eV below r²SCAN's, whose gap is 0.10 eV with the supercell's settings. Unless it is said below, a deep level stays put while those edges move, so its depth changes by that edge's shift.", "Only the nearest neighbours are listed, so longer bonds may be left out.", "The remaining notes are on the crystal's structure and ground state.", "A real form can lie above another if it is made at high pressure or temperature. DFT can also misrank two forms, as r²SCAN puts rutile above anatase, and hcp Co above bcc."], "caution": "Some of these results are doubtful; see the notes after them.", "values": {"host_band_gap_eV": 0.23, "stable_charges": [0, -1], "transition_levels": [{"charges": "0/-1", "above_valence_band_eV": 0.01, "below_conduction_band_eV": 0.22, "kind": "shallow acceptor"}], "formation_energy_with_fermi_level_at_valence_band_top_eV": {"0": 0.93, "-1": 0.94}, "formation_energy_with_fermi_level_in_mid_gap_eV": 0.82, "growth_for_these_energies": {"favours_the_defect": "most", "chemical_potentials_from_elements_at_0_K_eV": {"Ge": -0.1, "As": -0.06}, "in_equilibrium_with": ["the phases into which the crystal would decompose, in its place", "elemental Cu", "solid Mg₃As₂ from the Materials Project", "solid MgAs₄ from the Materials Project", "solid CuGe₂As₃ from Alexandria"]}}, "structure": {"origin_choice": 2, "cell": {"a": 3.961, "c": 6.266}, "sites": [["Mg", "2c", 0.25, 0.25, 0.3209], ["Cu", "2a", 0.75, 0.25, 0], ["As", "2c", 0.25, 0.25, 0.7466]], "relaxed_in": "r²SCAN", "starting_structure": "a calculated one from the Materials Project"}, "ground_state": {"method": "r²SCAN", "program": "our DFT code", "energy_above_hull_meV_per_atom": 22, "magnetic_order": "none"}, "notes_on_the_results": {"notes": ["The level (0/−1) is shallow: no deeper state of its hole was found by a search that began in PBEsol, and a hydrogen-like model with a calculated band mass of 0.26 free-electron masses binds it by under 0.01 eV.", "At a charge of −1, it has 4 Cu at 2.51 Å and 5 Mg at 2.64 to 2.79 Å, where As had 4 Cu at 2.54 Å and 5 Mg at 2.67 to 2.83 Å.", "These energies put the crystal 22 meV per atom above its competing phases of other formulas, which is within the functional's error, so it is taken as level with them, which narrows the chemical potentials' range or fixes them.", "With the Fermi level at the valence-band top, the formation energy is 2.13 eV at a charge of +1. By these runs that charge is never stable, and in a larger cell the defect may not keep it.", "The remaining notes are on the crystal's structure and ground state.", "Another structure of this formula, in space group Pnma, lies 7 meV per atom below the crystal.", "In r²SCAN, a gap as narrow as this crystal's is often half the real one, or less."]}, "run_times": {"this_property": ["Our DFT code, r²SCAN single point (6 atoms, 96 k-points): 6 s on 4 vCPUs (AMD EPYC).", "Our DFT code, HSE06 single point with band energies, 2 runs (6 atoms, 245 k-points, bands at 5 k-points): 74 s to 1.7 min each on 16 vCPUs (AMD EPYC).", "Our DFT code, r²SCAN single point with band energies (6 atoms, 216 k-points, bands at 4 k-points): 7 s on 4 vCPUs (AMD EPYC).", "Our DFT code, r²SCAN DFPT permittivity and Born charges with their ground state (6 atoms, 108 k-points): 3.4 min on 4 vCPUs (AMD EPYC).", "Our DFT code, r²SCAN DFPT Γ-point phonons with their ground state (6 atoms, 108 k-points): 4.2 min on 4 vCPUs (AMD EPYC).", "pydefect, finite-size charge corrections, 8 runs: 2 s each on 4 vCPUs (AMD EPYC), summing to 16 s.", "Its runs, timed or not, include those on the perfect crystal, and any on an element, but not those behind its hull of competing phases."]}}